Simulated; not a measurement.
{"formula": "Sc4Ru2RhGa", "space_group": "R-3m", "property": "relaxed structure and formation energy", "method": {"name": "r²SCAN", "program": "dft", "known_error": "On alloys and other crystals with few anions or none in our tests, it missed measured formation enthalpies by 0.05 eV per atom and volumes by 1.5% on average. Its competing phases and elements may have used any of our builds. Put on one zero, their energies agreed within 0.13 meV per atom in nine of ten, but about one magnetic run in fifty ended in another state."}, "notes": ["A learned potential took the relaxation's first steps, and DFT finished it. No distortion of lower symmetry was looked for, except any that an order of spins or orbitals brings, so the crystal may be unstable against one.", "The hull is built from a list of measured and predicted phases of these elements, in the same method. Most of those were relaxed by a learned potential and then loosely by DFT, which in a few left the potential's cell as it was.", "In our tests the cohesive energies of 22 transition metals missed by 0.4 eV per atom on average, and a compound carries its elements' errors in proportion.", "The states at the Fermi level are averaged over about 0.1 eV.", "A label such as Sc1 counts that element's sites, in the structure's order.", "The formation energy is relative to hcp Sc (ferromagnetic in r²SCAN, unlike the real metal; the moments lower that metal by about 40 meV per Sc atom), hcp Ru, fcc Rh and α-Ga.", "Our list of phases has no other structure of this formula, so none was compared."], "values": {"formation_energy_eV_per_atom": -0.756, "energy_above_hull_meV_per_atom": 27, "cohesive_energy_eV_per_atom": 5.38, "band_gap_eV": 0.0, "states_at_fermi_level_per_eV_per_atom": 0.61, "unenhanced_sommerfeld_coefficient_mJ_per_K2_per_mol_of_atoms": 1.43, "density_g_per_cm3": 6.83, "volume_Å3_per_atom": 16.85, "magnetic_order": "none", "dimensions_of_bonding": 3, "is_polar": false, "nearest_neighbours_Å": {"Sc–Rh": 2.74, "Sc–Ru": 2.76, "Sc–Ga": 2.82}, "neighbours": {"Sc1": "1 Rh at 2.74 Å, 4 Ru (3 at 2.76 and 1 at 2.86 Å), 3 Ga at 2.82 Å and 6 Sc (3 at 3.21 and 3 at 3.32 Å)", "Sc2": "3 Rh at 2.78 Å, 4 Ru (1 at 2.80 and 3 at 2.82 Å), 1 Ga at 2.86 Å and 6 Sc (3 at 3.18 and 3 at 3.21 Å)", "Ru": "8 Sc at 2.76 to 2.86 Å, 3 Ga at 3.21 Å and 3 Rh at 3.25 Å", "Rh": "8 Sc (2 at 2.74 and 6 at 2.78 Å) and 6 Ru at 3.25 Å", "Ga": "8 Sc (6 at 2.82 and 2 at 2.86 Å) and 6 Ru at 3.21 Å"}, "lowest_mixture_of_other_formulas": [{"formula": "Sc3Ru2Ga", "space_group": "P4/mmm", "share_of_atoms": 0.5, "formation_energy_eV_per_atom": -0.678, "structure_is_from": "OQMD"}, {"formula": "Sc4RuRh3", "space_group": "I4/mmm", "share_of_atoms": 0.333, "formation_energy_eV_per_atom": -0.98, "structure_is_by_analogy": true}, {"formula": "Sc2RuGa", "space_group": "P4/mmm", "share_of_atoms": 0.167, "formation_energy_eV_per_atom": -0.706, "structure_is_by_analogy": true}], "energy_above_that_mixture_meV_per_atom": 27}, "structure": {"cell": {"a": 4.555, "c": 22.509}, "sites": [["Sc", "6c", 0, 0, 0.1216], ["Sc", "6c", 0, 0, 0.3729], ["Ru", "6c", 0, 0, 0.2486], ["Rh", "3a", 0, 0, 0], ["Ga", "3b", 0, 0, 0.5]], "relaxed_in": "r²SCAN", "before_relaxation": {"source": "a calculated one from the Alexandria database", "space_group": "R-3m", "cell": {"a": 4.58, "c": 22.608}, "sites": [["Sc", "6c", 0, 0, 0.1217], ["Sc", "6c", 0, 0, 0.3729], ["Ru", "6c", 0, 0, 0.2484], ["Rh", "3a", 0, 0, 0], ["Ga", "3b", 0, 0, 0.5]]}}, "notes_on_the_results": {"notes": ["No lower state came from starting with parallel spins."]}, "run_times": {"relaxation_and_ground_state": ["The learned potential PET-MAD, first guess at the structure, which DFT may not use (8 atoms): 14 s on 4 vCPUs (AMD EPYC).", "r²SCAN single point, 5 runs (8 atoms): from 10 s (64 k-points, spin-polarised) to 21 s (864 k-points) on 4 vCPUs (AMD EPYC), summing to 73 s.", "r²SCAN relaxation (8 atoms, 256 k-points, 5 steps): 15 s on 4 vCPUs (AMD EPYC).", "r²SCAN single point with band energies (8 atoms, 392 k-points, bands at 180 k-points): 9 s on 16 vCPUs (AMD EPYC).", "Together these used 9.2 vCPU-minutes."]}}